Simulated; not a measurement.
{"material": "amorphous SiO₂/largely crystalline HfO₂ with an oxide layer of 75% Ce and 25% Nb", "family": "dipole layers between amorphous silica and largely crystalline hafnia", "design": {"dopant": "Nb", "codopant": "Ce", "share": 75}, "added_cations_1e14_per_cm2": {"Ce": 5.44, "Nb": 1.81}, "method": "Learned potentials made this structure. NEP89 quenched the two films, and PET-MAD relaxed them, and then, with every mass set to 25 u, melted the middle of the stack at 5000 K, held it at 3200 K for 4.5 ps, cooled it to 1400 K in 9 ps and then to 100 K, and relaxed it. r²SCAN at 500 eV (PAW, Γ point, dipole correction) then relaxed it for up to 12 steps, towards 0.12 eV/Å. Atoms tagged 0 stayed where the potentials put them, and those tagged 2 moved as one body. The undoped stacks' and crystalline oxides' values were calculated beforehand in the DFT code, with the same PAW files. A threshold shift is the vacuum step of a blank, which is the same stack with a layer of HfO₂, less this stack's.", "check_against_measurements": "This method missed its check: for six elements, differences between mean shifts were 0.32 V off, where 0.25 was allowed and predicting no change gives 0.44. That supports a large change's direction, and not its size. The other quantities are unchecked. No measured shift was compared for Ce. No measured shift was compared for Nb.", "limits": "There is no silicon channel, gate metal or fixed charge, and the layer was put at the interface by hand. The potentials have no explicit long-range electrostatics. PET-MAD's energies favour large dipoles more than r²SCAN's do, so it probably exaggerates differences between layers. The slab's free faces can set its gap. The melt's height is fixed by an assumed volume for each oxide, which the added thickness mostly repeats.", "note": "This is one small glass. Its step scatters from glass to glass by 0.6 to 1.2 V, depending on the layer, so only the mean of many is a prediction. A state's shares are as the DFT code divides it among the atoms, and another division would give other shares.", "zero_of_the_shifts": "The blank only adds HfO₂ to HfO₂, which should shift nothing, yet its vacuum step lies 0.26 ± 0.05 V from that of the stack with no layer, for an unknown cause. So the zero of these shifts is unsure by about that much, and those from the blank were mostly more negative than the measured ones.", "threshold_shift_of_all_cells_V": {"mean": -0.548, "standard_error": 0.058, "cells": 121, "mean_from_the_stack_with_no_layer": -0.285}, "r2SCAN": {"vacuum_step_hafnia_less_silica_eV": -1.551, "slab_gap_eV": 0.734, "highest_filled_state_shares": {"O": 0.69, "Si": 0.0, "Hf": 0.01, "Nb": 0.0, "Ce": 0.31}, "lowest_empty_state_shares": {"O": 0.06, "Si": 0.0, "Hf": 0.01, "Nb": 0.0, "Ce": 0.93}, "threshold_shift_V": 0.162, "largest_force_left_eV_per_angstrom": 0.737, "dopants": {"Ce": {"effective_coordination_number": 3.8, "oxygen_bond_angstrom": 2.13, "share_of_its_oxygens_on_Si": 0.09, "share_of_its_oxygens_on_Hf": 0.7}, "Nb": {"effective_coordination_number": 4.65, "oxygen_bond_angstrom": 1.929, "share_of_its_oxygens_on_Si": 0.0, "share_of_its_oxygens_on_Hf": 0.91}}, "Si_O_Si_bridges": 47, "oxygens_on_one_Si": 2, "O_O_bonds": 0}, "structure_from_the_learned_potentials": {"cell_angstrom": [10.5, 10.5, 30.0], "elements": "O O O Si O O Si Si O O O O O O Si O O Si Si O O O Si O O Si Si Si Si O O O Si Si O O O O O O O O O Si O Si O O O O O O Si Si Si O Si O Si O Si O O Si O Si Si O O O O O O O Hf O O O Hf O O O Hf O O O O Hf Hf Hf O Hf Hf Hf O Hf Hf O Hf O Hf Hf O O O Hf Hf O O O O O Hf O O O Hf O O O Hf Hf O Hf O Hf Hf O O O O O O O O O Hf O O O O O O O O O O Nb O Ce O O O Ce O O O Ce O O O O Ce O Ce O O Ce Nb", "tags": "0010101110110011100001100000111101010111100011001100110001111111000011002121222112111212221121211121112122122111121222122221211111122211222212121111111111111111111111111", "positions_angstrom": [[1.993, 1.491, 8.992], [4.124, 2.274, 7.595], [1.721, 9.282, 12.349], [9.264, 4.665, 6.07], [8.598, 8.845, 10.077], [5.684, 2.677, 5.563], [4.702, 10.041, 9.632], [3.854, 3.965, 11.259], [8.167, 0.85, 10.43], [8.797, 4.752, 7.625], [6.713, 6.88, 10.218], [1.077, 5.731, 9.8], [2.145, 7.383, 8.055], [10.11, 0.345, 8.747], [6.498, 5.362, 10.656], [9.812, 8.281, 12.799], [3.557, 3.602, 9.749], [0.971, 0.713, 7.984], [4.201, 2.12, 5.989], [4.209, 0.537, 5.627], [8.827, 8.846, 6.08], [4.274, 2.735, 12.184], [8.699, 10.296, 9.329], [0.707, 1.694, 6.701], [6.186, 9.282, 6.06], [2.077, 8.446, 6.822], [9.853, 7.606, 6.39], [4.667, 9.713, 6.448], [4.864, 1.264, 11.867], [3.967, 7.93, 12.641], [7.693, 4.91, 11.648], [6.568, 4.528, 9.267], [0.854, 7.152, 9.019], [8.913, 3.856, 11.403], [7.365, 2.613, 7.694], [5.045, 5.101, 11.377], [4.688, 10.034, 8.036], [3.471, 9.29, 10.376], [1.158, 6.671, 12.332], [0.63, 8.18, 10.272], [2.504, 6.41, 15.226], [10.065, 7.369, 8.016], [2.804, 2.816, 5.416], [7.881, 3.848, 8.612], [4.764, 1.053, 10.246], [7.965, 1.165, 12.009], [1.689, 9.894, 7.427], [1.978, 3.761, 7.693], [10.344, 4.486, 11.731], [6.045, 9.342, 10.146], [3.549, 8.567, 6.147], [7.71, 10.076, 8.083], [3.314, 9.258, 12.025], [1.135, 5.352, 11.385], [2.926, 2.761, 8.562], [8.186, 3.61, 5.397], [1.425, 3.113, 6.308], [7.247, 8.408, 12.267], [8.405, 8.992, 13.248], [1.026, 1.878, 12.786], [7.164, 8.348, 10.674], [8.666, 2.578, 12.342], [6.396, 1.252, 12.35], [0.652, 8.174, 11.909], [9.304, 6.249, 5.654], [7.235, 2.443, 6.072], [7.643, 9.903, 6.473], [7.726, 0.898, 5.781], [8.86, 3.441, 9.832], [2.537, 4.67, 11.876], [0.268, 4.088, 5.737], [0.856, 7.983, 5.839], [8.407, 4.921, 24.55], [6.898, 5.079, 20.536], [1.863, 3.169, 24.174], [6.41, 1.379, 17.132], [8.405, 1.422, 24.546], [0.391, 10.17, 22.789], [9.778, 8.419, 23.075], [1.17, 4.995, 17.325], [1.563, 8.318, 16.852], [0.389, 3.171, 22.787], [2.951, 6.791, 17.192], [6.953, 8.453, 20.369], [3.88, 1.669, 17.117], [3.114, 10.176, 22.591], [1.785, 5.211, 20.742], [1.863, 10.17, 24.176], [1.864, 6.668, 24.17], [7.114, 6.669, 24.178], [4.281, 10.193, 18.925], [5.463, 8.438, 18.897], [4.53, 8.421, 23.073], [5.133, 1.639, 18.759], [3.158, 8.422, 24.542], [2.91, 10.215, 20.491], [5.234, 5.012, 19.171], [9.485, 4.946, 20.825], [7.11, 3.169, 24.175], [5.592, 6.483, 14.896], [2.597, 3.193, 20.624], [0.316, 1.316, 19.012], [0.715, 1.42, 24.602], [4.249, 4.93, 20.957], [3.158, 4.919, 24.541], [9.777, 1.42, 23.075], [8.275, 10.03, 20.529], [5.966, 8.423, 24.603], [5.639, 3.168, 22.785], [1.23, 1.786, 17.257], [9.451, 1.307, 20.901], [3.714, 3.252, 19.019], [2.656, 3.375, 16.992], [3.116, 6.671, 22.587], [4.326, 8.254, 17.058], [5.642, 6.671, 22.788], [4.525, 1.419, 23.075], [0.716, 4.922, 24.6], [8.662, 0.073, 12.954], [8.365, 10.17, 22.592], [7.113, 10.17, 24.175], [9.775, 4.92, 23.075], [8.408, 8.42, 24.548], [0.388, 5.233, 19.262], [0.717, 8.417, 24.601], [8.095, 6.699, 20.422], [0.097, 8.374, 18.248], [9.017, 0.714, 15.933], [1.496, 10.035, 18.846], [4.002, 6.826, 19.133], [4.216, 1.464, 20.883], [8.364, 6.67, 22.592], [0.392, 6.669, 22.781], [5.965, 4.92, 24.599], [8.952, 2.113, 18.399], [8.398, 5.71, 15.744], [4.528, 4.919, 23.071], [5.964, 1.419, 24.601], [3.111, 3.165, 22.588], [3.156, 1.421, 24.55], [1.686, 1.336, 20.63], [8.361, 3.173, 22.591], [1.81, 8.464, 20.975], [5.644, 10.171, 22.782], [9.432, 6.665, 18.896], [0.83, 3.28, 19.446], [9.456, 8.378, 20.958], [2.775, 6.962, 20.637], [9.407, 10.077, 18.744], [7.36, 7.339, 16.293], [2.019, 0.152, 15.035], [4.3, 8.442, 20.922], [10.402, 4.242, 14.654], [7.98, 3.061, 20.246], [1.541, 6.956, 18.961], [4.018, 5.02, 17.282], [6.904, 0.883, 19.82], [0.005, 5.984, 15.406], [6.998, 9.26, 17.689], [6.288, 3.326, 18.863], [6.477, 6.613, 18.512], [9.597, 7.84, 16.637], [4.043, 6.153, 13.826], [4.03, 0.102, 12.601], [2.809, 10.279, 16.754], [7.911, 8.668, 14.706], [2.474, 3.258, 15.121], [0.674, 1.959, 14.565], [8.016, 0.574, 17.379]]}, "structure_after_r2SCAN": {"cell_angstrom": [10.5, 10.5, 30.0], "elements": "O O O Si O O Si Si O O O O O O Si O O Si Si O O O Si O O Si Si Si Si O O O Si Si O O O O O O O O O Si O Si O O O O O O Si Si Si O Si O Si O Si O O Si O Si Si O O O O O O O Hf O O O Hf O O O Hf O O O O Hf Hf Hf O Hf Hf Hf O Hf Hf O Hf O Hf Hf O O O Hf Hf O O O O O Hf O O O Hf O O O Hf Hf O Hf O Hf Hf O O O O O O O O O Hf O O O O O O O O O O Nb O Ce O O O Ce O O O Ce O O O O Ce O Ce O O Ce Nb", "tags": "0010101110110011100001100000111101010111100011001100110001111111000011002121222112111212221121211121112122122111121222122221211111122211222212121111111111111111111111111", "positions_angstrom": [[1.993, 1.491, 8.992], [4.124, 2.274, 7.595], [1.953, 9.219, 12.385], [9.264, 4.665, 6.07], [8.608, 8.885, 10.101], [5.684, 2.677, 5.563], [4.729, 10.014, 9.635], [3.807, 3.958, 11.287], [8.148, 0.964, 10.332], [8.797, 4.752, 7.625], [6.571, 6.965, 10.24], [1.028, 5.756, 9.831], [2.145, 7.383, 8.055], [10.11, 0.345, 8.747], [6.456, 5.412, 10.631], [9.973, 8.526, 12.726], [3.558, 3.608, 9.752], [0.971, 0.713, 7.984], [4.201, 2.12, 5.989], [4.209, 0.537, 5.627], [8.827, 8.846, 6.08], [4.072, 2.652, 12.187], [8.69, 10.328, 9.325], [0.707, 1.694, 6.701], [6.186, 9.282, 6.06], [2.077, 8.446, 6.822], [9.853, 7.606, 6.39], [4.667, 9.713, 6.448], [4.804, 1.254, 11.832], [4.176, 7.751, 12.666], [7.712, 5.069, 11.596], [6.582, 4.579, 9.245], [0.854, 7.152, 9.019], [8.901, 3.975, 11.386], [7.365, 2.613, 7.694], [5.076, 4.999, 11.406], [4.688, 10.034, 8.036], [3.618, 9.115, 10.391], [1.15, 6.742, 12.323], [0.717, 8.26, 10.224], [3.029, 7.296, 15.342], [10.065, 7.369, 8.016], [2.804, 2.816, 5.416], [7.881, 3.848, 8.612], [4.633, 1.03, 10.221], [7.91, 1.314, 11.896], [1.689, 9.894, 7.427], [1.978, 3.761, 7.693], [10.314, 4.576, 11.799], [6.133, 9.486, 10.214], [3.549, 8.567, 6.147], [7.71, 10.076, 8.083], [3.542, 9.077, 12.05], [1.127, 5.399, 11.425], [2.926, 2.761, 8.562], [8.186, 3.61, 5.397], [1.425, 3.113, 6.308], [7.369, 8.38, 12.304], [8.534, 9.145, 13.143], [0.781, 2.15, 13.078], [7.172, 8.383, 10.708], [8.584, 2.712, 12.307], [6.346, 1.452, 12.214], [0.792, 8.26, 11.848], [9.304, 6.249, 5.654], [7.235, 2.443, 6.072], [7.643, 9.903, 6.473], [7.726, 0.898, 5.781], [8.88, 3.509, 9.831], [2.492, 4.672, 11.859], [0.268, 4.088, 5.737], [0.856, 7.983, 5.839], [8.925, 5.902, 24.631], [7.441, 6.032, 20.638], [2.381, 4.149, 24.255], [6.952, 2.318, 17.23], [8.923, 2.403, 24.626], [0.91, 11.15, 22.869], [10.296, 9.4, 23.156], [1.805, 5.976, 17.424], [2.172, 9.317, 16.902], [0.908, 4.152, 22.867], [3.466, 7.73, 17.268], [7.5, 9.43, 20.439], [4.438, 2.645, 17.241], [3.632, 11.157, 22.671], [2.305, 6.209, 20.8], [2.382, 11.15, 24.257], [2.382, 7.649, 24.25], [7.632, 7.65, 24.258], [4.853, 11.145, 19.008], [6.014, 9.401, 18.967], [5.048, 9.402, 23.153], [5.673, 2.614, 18.875], [3.676, 9.402, 24.623], [3.436, 11.203, 20.549], [5.762, 5.962, 19.307], [10.014, 5.93, 20.892], [7.629, 4.15, 24.255], [6.204, 6.981, 15.204], [3.102, 4.194, 20.705], [0.882, 2.311, 19.03], [1.233, 2.401, 24.683], [4.766, 5.873, 21.06], [3.676, 5.9, 24.621], [10.296, 2.4, 23.155], [8.838, 10.994, 20.613], [6.485, 9.404, 24.683], [6.158, 4.149, 22.865], [1.762, 2.869, 17.287], [9.984, 2.28, 20.979], [4.227, 4.265, 19.098], [3.291, 4.354, 17.04], [3.634, 7.652, 22.667], [4.895, 9.181, 17.148], [6.16, 7.652, 22.868], [5.043, 2.4, 23.155], [1.235, 5.903, 24.681], [8.599, 0.206, 12.8], [8.884, 11.151, 22.672], [7.631, 11.15, 24.255], [10.294, 5.901, 23.156], [8.926, 9.4, 24.629], [0.921, 6.231, 19.31], [1.235, 9.398, 24.682], [8.626, 7.669, 20.51], [0.619, 9.338, 18.216], [9.569, 1.562, 16.042], [2.078, 11.052, 18.863], [4.525, 7.775, 19.234], [4.748, 2.447, 20.943], [8.882, 7.65, 22.673], [0.91, 7.65, 22.861], [6.484, 5.9, 24.68], [9.48, 3.05, 18.462], [9.149, 6.359, 16.061], [5.047, 5.9, 23.151], [6.482, 2.4, 24.682], [3.629, 4.146, 22.668], [3.675, 2.402, 24.631], [2.217, 2.321, 20.685], [8.88, 4.154, 22.671], [2.324, 9.473, 21.045], [6.162, 11.151, 22.862], [9.945, 7.653, 18.964], [1.308, 4.266, 19.552], [9.983, 9.343, 21.058], [3.284, 7.967, 20.715], [9.966, 11.026, 18.818], [7.907, 7.924, 16.463], [2.673, 1.225, 15.148], [4.813, 9.415, 21.0], [11.189, 4.97, 14.748], [8.583, 4.037, 20.306], [2.053, 7.971, 19.024], [4.619, 5.996, 17.351], [7.461, 1.813, 19.865], [0.607, 6.806, 15.358], [7.55, 10.166, 17.756], [6.825, 4.279, 18.984], [7.009, 7.546, 18.651], [10.184, 8.713, 16.632], [4.609, 6.257, 14.299], [4.24, -0.046, 12.596], [3.498, 11.164, 16.796], [8.264, 8.971, 14.685], [3.506, 4.478, 15.136], [0.95, 2.678, 14.801], [8.512, 1.45, 17.479]]}, "run_times": ["melt and quench of 2 cells with the learned potential PET-MAD, 64 runs (169 atoms): 2,095 to 5,695 s each on 4 vCPUs (AMD EPYC, Intel Xeon).", "r²SCAN relaxation, 127 runs (169 atoms): 546 to 6,864 s each on 16 vCPUs (AMD EPYC, Intel Xeon).", "HSE06 single point, 4 runs (169 atoms): 672 to 1,962 s each on 16 vCPUs (AMD EPYC, Intel Xeon).", "r²SCAN relaxation, with no result as it passed its time limit: 21,604 s on 16 vCPUs (Intel Xeon)."]}